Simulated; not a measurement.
{"formula": "Ra4SbBr4", "space_group": "C2/m", "property": "electric field gradients and quadrupole couplings", "method": {"name": "r²SCAN+rVV10", "program": "dft", "known_error": "In our tests on 74 crystals, 83 quadrupole couplings of various elements lay typically 10% from the measured ones, and within 25% four times in five, though small ones can be far off."}, "notes": ["The gradients are for atoms at rest. Vzz is the tensor's principal value of largest size. A coupling is the size of eQVzz/h, for the isotope's tabulated quadrupole moment Q (Stone, IAEA, INDC(NDS)-0833, 2021). A site's number counts its element's sites in the structure's order.", "Spin–orbit coupling is left out, which can move the gradients at and beside Sb. In our tests it moved some heavy elements' by next to nothing, and Bi's in Bi₂Se₃ by over half.", "We haven't compared a gradient at Ra1 and Ra2 with measurement, so the known error doesn't cover it.", "The remaining notes are on the crystal's structure and ground state.", "Nearly all the compounds of Ra from which the hull is built are copies of like elements' compounds, so a missing competing phase is likelier than usual."], "caution": "Some of these results are doubtful; see the notes after them.", "structure": {"cell": {"a": 15.51, "b": 5.037, "c": 12.561, "beta": 122.14}, "sites": [["Ra", "4i", 0.2145, 0, 0.2983], ["Ra", "4i", 0.4001, 0, 0.0939], ["Sb", "2a", 0, 0, 0], ["Br", "4i", 0.1846, 0, 0.7844], ["Br", "4i", 0.3816, 0, 0.6152]], "relaxed_in": "r²SCAN+rVV10", "starting_structure": "a guess, made by putting other elements into another crystal's structure, with its cell estimated from like compounds, by learned potentials and a fit to DFT's volumes"}, "values": {"sites": {"Ra1": {"Vzz_1e21_V_per_m2": -13.3, "asymmetry": 0.72}, "Ra2": {"Vzz_1e21_V_per_m2": 13.1, "asymmetry": 0.86}, "Sb": {"Vzz_1e21_V_per_m2": 3.68, "asymmetry": 0.98, "isotope": "121Sb", "quadrupole_coupling_size_MHz": 48.4, "highest_NQR_line_MHz": 12.8}, "Br1": {"Vzz_1e21_V_per_m2": -3.82, "asymmetry": 0.52, "Vzz_axis": "at 71° to its shortest bond (to Ra)", "isotope": "79Br", "quadrupole_coupling_size_MHz": 28.5, "highest_NQR_line_MHz": 14.9}, "Br2": {"Vzz_1e21_V_per_m2": 1.26, "asymmetry": 0.36, "Vzz_axis": "towards a neighbouring Ra", "isotope": "79Br", "quadrupole_coupling_size_MHz": 9.41, "highest_NQR_line_MHz": 4.8}}}, "ground_state": {"method": "r²SCAN+rVV10", "program": "dft", "energy_above_hull_meV_per_atom": 100, "magnetic_order": "none"}, "notes_on_the_results": {"notes": ["By Löwdin's projections, Br1's p orbital along the axis of Vzz holds 1.82 electrons, and the two across it 1.79 each on average; Br2's p orbital along the axis of Vzz holds 1.79 electrons, and the two across it 1.82 each on average. These counts move charge from anions to cations, so they compare only between sites with like neighbours, and to about 0.03 electron. In our tests an imbalance of under 0.2 electron followed the gradient poorly.", "At Ra1, Ra2 and Sb, a coarser mesh of k-points may change the gradient by up to a quarter, or by 0.04 × 10²¹ V/m² where it is small.", "Where the asymmetry is near 1, Vzz's sign and axis say little."]}, "run_times": {"this_property": ["r²SCAN+rVV10 single point with electric field gradients, 2 runs (9 atoms): 22 s (480 k-points) and 73 s (1,080 k-points) on 16 vCPUs.", "r²SCAN+rVV10 single point (9 atoms, 240 k-points): 20 s on 16 vCPUs (AMD EPYC).", "Together these used 31 vCPU-minutes."]}}